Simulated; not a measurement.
{"formula": "Ca10Bi3Sb3", "space_group": "P-62m", "property": "Mössbauer parameters", "of": {"nucleus": "121Sb"}, "method": {"name": "r²SCAN+rVV10", "program": "dft", "known_error": "In our tests its isomer shifts missed 16 measured ones by 0.5 mm/s on average, and its quadrupole couplings missed 83 measured ones of various elements, three of them Sb's, by 10% in the median."}, "notes": ["The parameters are for atoms at rest. Velocities are for the γ ray of 37.13 keV. The coupling is eQVzz, for the ground level's tabulated quadrupole moment Q of −543 mb (Stone, IAEA, INDC(NDS)-0833, 2021).", "The hyperfine field rests on the calculated magnetic order, leaves out its orbital and dipolar parts, and isn't given as a value. At Sb in Pd₂MnSb it was 15% too large (Phys. Rev. C 13, OSTI 7362589).", "The isomer shift is against InSb, from the density at the nucleus by a straight line that is fitted to the measured shifts of 16 sites. In our tests that line put InSb itself at +0.47 mm/s, and not at zero. How well it ranks similar crystals hasn't been tested.", "Spin–orbit coupling is left out, which can move the gradients at and beside Bi and Sb. In our tests it moved some heavy elements' by next to nothing, and Bi's in Bi₂Se₃ by over half.", "The gradients are those of the magnetic state, whose order, uneven filling of the orbitals or slight distortion can give a site a gradient or an asymmetry that the structure's symmetry forbids.", "Where the asymmetry is near 1, the signs and Vzz's axis say little."], "caution": "The crystal's structure or ground state is in some doubt; see the notes after the results.", "values": {"sites": {"Sb": {"isomer_shift_mm_per_s": 1.36, "quadrupole_coupling_mm_per_s": 1.88, "Vzz_1e21_V_per_m2": 4.29, "asymmetry": 0.99, "contact_hyperfine_field_T": null}}}, "structure": {"cell": {"a": 9.084, "c": 6.997}, "sites": [["Ca", "3f", 0.2505, 0, 0], ["Ca", "3g", 0.7488, 0, 0.5], ["Ca", "4h", "1/3", "2/3", 0.2528], ["Bi", "3f", 0.6104, 0, 0], ["Sb", "3g", 0.3887, 0, 0.5]], "relaxed_in": "r²SCAN+rVV10", "starting_structure": "a calculated one from the Alexandria database"}, "ground_state": {"method": "r²SCAN+rVV10", "program": "dft", "energy_above_hull_meV_per_atom": 12, "magnetic_order": "ferromagnetic", "kind_of_order_is_decided_in_this_method": false}, "notes_on_the_results": {"notes": ["At Sb the asymmetry is so near 1 that the quadrupole coupling and Vzz have no sign.", "At Sb the calculation gives a contact hyperfine field of +3.9 T, counted as positive along the crystal's net spin moment.", "By Löwdin's projections, Sb's valence shell holds 1.58 s and 4.23 p electrons, of which the p orbital along the axis of Vzz holds 1.43 electrons, and the two across it 1.40 each on average. These counts move charge from anions to cations, so they compare only between sites with like neighbours, and to about 0.03 electron. In our tests an imbalance of under 0.2 electron followed the gradient poorly. In a few test crystals an s electron was worth about −19 mm/s of shift, and a p electron +1.", "The remaining notes are on the crystal's structure and ground state.", "The magnetic order is undecided, since a rougher run with opposed spins, which are slight within the atomic spheres, ended near or below parallel spins and wasn't followed up. DFT often gives a metal weak moments that the real one lacks, so this one's may not be real.", "The ground state's bands, in r²SCAN+rVV10, touch or overlap only slightly, and that functional can close a real gap."]}, "run_times": {"this_property": ["r²SCAN+rVV10 single point with electric field gradients, 2 runs (16 atoms, spin-polarised): 87 s (252 k-points) and 2.0 min (441 k-points) on 16 vCPUs (AMD EPYC).", "r²SCAN+rVV10 single point (16 atoms, 252 k-points, spin-polarised): 1.7 min on 16 vCPUs (AMD EPYC).", "Together these used 82 vCPU-minutes."]}}